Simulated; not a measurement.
{"formula": "Na5Nd4Si4O16F", "space_group": "I-4", "property": "Bader charges", "method": {"name": "r²SCAN, with Bader's analysis of the density", "program": "our DFT code", "known_error": "In our tests on ten compounds of lanthanides with 4f in the core, our DFT code's charge on the lanthanide was 0.03 to 0.08 e higher than VASP's, and no other element's differed by more."}, "notes": ["A Bader charge is not an oxidation state: in a salt it's usually smaller, and in an alloy it also counts how the atoms share the space.", "Our own script averages the atoms' charges, and gives any maximum of the density on a bond between two like atoms of a non-metal or metalloid to those atoms.", "The remaining notes are on the crystal's structure and ground state.", "Nd is calculated as trivalent, with its 4f electrons held in the core, so their moment and levels are left out. Its PAW file is pslibrary's, regenerated with an added f projector that was set by agreement with VASP.", "The gap in r²SCAN is usually too narrow, but the 4f levels that are left out, above all Pr's and Tb's, can really lie inside a wide gap, and make the real one narrower still."], "structure": {"cell": {"a": 11.922, "c": 5.483}, "sites": [["Na", "2a", 0, 0, 0], ["Na", "8g", 0.0887, 0.3944, 0.4849], ["Nd", "8g", 0.1171, 0.8159, 0.4788], ["Si", "8g", 0.1016, 0.2476, 0.9905], ["O", "8g", 0.0362, 0.2155, 0.7396], ["O", "8g", 0.0464, 0.184, 0.2231], ["O", "8g", 0.106, 0.3835, 0.0293], ["O", "8g", 0.2021, 0.7697, 0.0532], ["F", "2b", 0, 0, 0.5]], "relaxed_in": "r²SCAN", "starting_structure": "a calculated one from the Materials Project"}, "values": {"mean_charges_e": {"Na": 0.89, "Nd": 2.27, "Si": 3.3, "O": -1.62, "F": -0.86}, "mean_basin_volumes_Å3": {"Na": 9.0, "Nd": 15.7, "Si": 2.8, "O": 16.1, "F": 12.7}}, "ground_state": {"method": "r²SCAN", "program": "our DFT code", "energy_above_hull_meV_per_atom": 0, "magnetic_order_without_4f_moments": "none"}, "run_times": {"this_property": ["Our DFT code, r²SCAN single point with Bader charges (30 atoms, 160 k-points): 23 s on 16 vCPUs (AMD EPYC)."]}}